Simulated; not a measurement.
{"formula": "Na3Cr2USe6", "space_group": "C2/m", "property": "orbital make-up of the electronic states", "method": {"name": "r²SCAN, with Löwdin's projections of the states", "program": "our DFT code", "known_error": "In our tests on 61 crystals, our DFT code and VASP agreed within 0.05 eV on a centre and 1 point on a share nine times in ten, but another choice of orbitals often changes a share by 10 to 60% of itself, and typically moves a centre by 0.1 eV, or by 0.3 for an early metal's d and 0.7 for a metal's p."}, "notes": ["Our DFT code projects the states on free atoms' orbitals, made orthogonal by Löwdin's method, and our own script averages over energy, so counts and shares are approximate.", "A shell's centre is the mean energy of the middle 80% of its filled states, over all its element's atoms, and its marks are the means around their 10% and 90% points. Its count includes its share of the bonds, so a formally empty shell has one too.", "Energies are from the Fermi level, and states are counted down to −12 eV, or −17 for Cr 3d, U 6d and Se 4p. A shell may have gaps between its marks, so its centre is a mean and needn't be a level. Weight in a distant band can pull a mark far out, and the centre too.", "In reality the 5f states of U are much changed by spin–orbit coupling and by correlation, which are left out, so their figures are only a rough guide.", "Densities of states are of both spins, and are converged to about 5%, except beside narrow peaks and in dips. Those at the Fermi level are averaged over about 0.1 eV, so beside a steep edge they take in its tail.", "The rest of the states lies in shells that aren't named, such as most elements' outer s, or in no orbital, as between the atoms. Most metals' empty p shells aren't projected on, so their neighbours' counts and shares take in part of that weight.", "The d shell of U is wide enough to take in part of the neighbours' states, so its weight in the filled states and at the Fermi level can be too high.", "These states are calculated without spin–orbit coupling, which would split Se 4p.", "The remaining notes are on the crystal's structure and ground state.", "A partly filled 5f shell has several states in r²SCAN, and a calculation can end in one that is up to 0.1 eV per atom above the lowest, with another gap and another ranking of the magnetic orders.", "The ground state's moments on uranium are the spins alone, without the orbital moments that spin–orbit coupling brings. The real moments on uranium, and their order, may be quite different, or they may vanish.", "r²SCAN puts the filled 5f levels of uranium too high and the empty ones too low, which can close a gap, and then makes its magnetic order unreliable.", "r²SCAN can give a metal moments that are too large, or that the real one lacks, and can choose the wrong order.", "r²SCAN puts the magnetic metals Cr, Fe and Co too low in energy beside many of their compounds, so this crystal's energy above the hull may be too high."], "caution": "The crystal's structure or ground state is in some doubt; see the notes after the results.", "values": {"filled_shells": {"Cr 3d": {"electrons_per_atom": 4.7, "centre_eV": -2.97, "lower_mark_eV": -4.8, "upper_mark_eV": -1.8}, "U 6d": {"electrons_per_atom": 2.3, "centre_eV": null, "lower_mark_eV": null, "upper_mark_eV": -2.6}, "U 5f": {"electrons_per_atom": 3.1, "centre_eV": -0.93, "lower_mark_eV": -2.9, "upper_mark_eV": -0.3}, "Se 4p": {"electrons_per_atom": 4.8, "centre_eV": -3.55, "lower_mark_eV": -5.1, "upper_mark_eV": -2.1}}, "states_at_the_fermi_level_per_eV_per_atom": 0.087, "mean_states_per_eV_per_atom_in_ranges_from_the_fermi_level": {"−1.5 to 0 eV": 0.17, "−0.3 to 0 eV": 0.11, "0 to 0.3 eV": 0.36, "0 to 1.5 eV": 0.61}, "shares_at_the_fermi_level_percent": {"U 5f": 33, "Cr 3d": 31, "Se 4p": 26, "U 6d": 2, "the rest": 7}, "states_at_the_fermi_level_per_eV_per_atom_of_its_element": {"Cr 3d": 0.16, "U 6d": 0.025, "U 5f": 0.35, "Se 4p": 0.045}}, "structure": {"cell": {"a": 6.749, "b": 11.69, "c": 7.293, "beta": 108.13}, "sites": [["Na", "2a", 0, 0, 0], ["Na", "4g", 0, 0.3391, 0], ["Cr", "4h", 0, 0.1673, 0.5], ["U", "2d", 0, 0.5, 0.5], ["Se", "4i", 0.2132, 0, 0.7162], ["Se", "8j", 0.2522, 0.3204, 0.7162]], "relaxed_in": "r²SCAN", "starting_structure": "a calculated one from the Alexandria database"}, "ground_state": {"method": "r²SCAN", "program": "our DFT code", "energy_above_hull_meV_per_atom": 17, "magnetic_order": "ferromagnetic", "kind_of_order_is_decided_in_this_method": false}, "notes_on_the_results": {"notes": ["Part of U 6d lies far down, among the s bands, which pull its lower mark down to −13.7 eV, and can pull its centre too, which comes out at −5.38 eV, so neither is given as a value.", "Within 1.5 eV of the Fermi level the density of states, per eV and atom and averaged over about 0.1 eV, is highest (1.57) at +1.35 eV. Unaveraged, it is under 0.002, as in a gap or a very light band, from about −1.53 to −0.78 eV.", "The remaining notes are on the crystal's structure and ground state.", "The magnetic order is undecided, since the lowest states are too close to rank with confidence.", "The ground state's bands, in r²SCAN, touch or overlap only slightly, and that functional can close a real gap.", "Spin–orbit coupling takes the ground state's density of states at the Fermi level from 0.09 to 0.12 per eV per atom."]}, "run_times": {"this_property": ["Our DFT code, r²SCAN single point with density of states (12 atoms, 245 k-points, 1,440-point k-mesh for the density of states, spin-polarised): 4.5 min on 16 vCPUs (Intel Xeon)."]}}